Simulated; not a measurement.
{"formula": "NbCo3", "space_group": "Pm-3m", "property": "plasma frequency and Fermi velocity", "method": {"name": "r²SCAN", "program": "The DFT code and BoltzTraP2 26.3.1", "known_error": "In our tests on 28 metals, its plasma frequencies missed the measured ones by 13% in the median and were mostly too high, most of all in the magnets Fe and FeSn, at 1.7 and 2.6 times the measured."}, "notes": ["BoltzTraP2 interpolated the bands from 385 irreducible k-points. The sums over the Fermi surface are at 300 K, without spin–orbit coupling. The plasma frequency is Drude's, unscreened. All electrons are taken to have one mean free path λ, which isn't calculated. Correlations that make electrons heavier are left out.", "These are the figures of the magnetic order that is given, and can change much with that order.", "The remaining notes are on the crystal's structure and ground state.", "r²SCAN puts the magnetic metals Cr, Fe and Co too low in energy beside many of their compounds, so one that has been made can seem unstable, most of all where that element is among its competing phases.", "r²SCAN can give a metal moments that are too large, or that the real one lacks, and can choose the wrong order."], "values": {"plasma_frequency_eV": 4.32, "rms_fermi_velocity_1e5_m_per_s": 3.57, "resistivity_times_mean_free_path_1e-16_ohm_m2": 11.0, "spin_polarisation_of_current_percent": -38}, "structure": {"cell": {"a": 3.622}, "sites": [["Nb", "1a", 0, 0, 0], ["Co", "3c", 0, 0.5, 0.5]], "relaxed_in": "r²SCAN", "starting_structure": "a calculated one from the Materials Project"}, "ground_state": {"method": "r²SCAN", "program": "dft", "energy_above_hull_meV_per_atom": 61, "magnetic_order": "ferromagnetic"}, "notes_on_the_results": {"notes": ["The mean plasma frequency is 2.41 eV for the majority spin and 3.59 eV for the minority spin, which add in squares. In these sums the two spins have 0.03 and 0.64 states per eV and atom, with root-mean-square velocities of 9.24 and 3.03 × 10⁵ m/s. With one relaxation time, the current's spin polarisation is 38%, in favour of the minority spin.", "The remaining notes are on the crystal's structure and ground state.", "Another structure of this formula, one from the Materials Project in space group P6_3mc, lies 32 meV per atom below the crystal."]}, "run_times": {"this_property": ["r²SCAN single point with band energies, 4 runs (4 atoms, 5,488 k-points, spin-polarised): from 27 s (bands at 70 k-points) to 35 s (bands at 320 k-points) on 4 vCPUs (Intel Xeon), summing to 2.1 min.", "r²SCAN single point with band energies (4 atoms, 5,488 k-points, bands at 385 k-points, spin-polarised): 7 s on 16 vCPUs (AMD EPYC).", "BoltzTraP2, band interpolation and Boltzmann transport, 3 runs (4 atoms, 13 bands): from 12 s (70 irreducible k-points) to 23 s (385 irreducible k-points) on 4 vCPUs (AMD EPYC), summing to 52 s.", "Together these used 14 vCPU-minutes."]}}